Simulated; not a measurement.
{"formula": "YZn2Al3", "space_group": "C2/m", "property": "relaxed structure and formation energy", "method": {"name": "r²SCAN", "program": "dft", "known_error": "On alloys and other crystals with few anions or none in our tests, it missed measured formation enthalpies by 0.05 eV per atom and volumes by 1.5% on average. Its competing phases and elements may have used any of our builds. Put on one zero, their energies agreed within 0.13 meV per atom in nine of ten, but about one magnetic run in fifty ended in another state."}, "notes": ["The hull is built from a list of measured and predicted phases of these elements, in the same method. Most of those were relaxed by a learned potential and then loosely by DFT, which in a few left the potential's cell as it was.", "In our tests the cohesive energies of 22 transition metals missed by 0.4 eV per atom on average, and a compound carries its elements' errors in proportion.", "The states at the Fermi level are averaged over about 0.1 eV.", "A label such as Zn1 counts that element's sites, in the structure's order.", "The formation energy is relative to hcp Y (ferromagnetic in r²SCAN, unlike the real metal; the moments lower that metal by about 40 meV per Y atom), hcp Zn and fcc Al.", "Our list of phases has no other structure of this formula, so none was compared."], "values": {"formation_energy_eV_per_atom": -0.279, "energy_above_hull_meV_per_atom": 110, "cohesive_energy_eV_per_atom": 3.25, "band_gap_eV": 0.0, "states_at_fermi_level_per_eV_per_atom": 0.34, "unenhanced_sommerfeld_coefficient_mJ_per_K2_per_mol_of_atoms": 0.8, "density_g_per_cm3": 4.67, "volume_Å3_per_atom": 17.83, "magnetic_order": "none", "dimensions_of_bonding": 3, "is_polar": false, "nearest_neighbours_Å": {"Zn–Zn": 2.48, "Zn–Al": 2.56, "Al–Al": 2.7, "Y–Al": 3.02}, "neighbours": {"Y": "7 Al at 3.02 to 3.24 Å and 7 Zn at 3.04 to 3.20 Å", "Zn1": "7 Al at 2.66 to 2.95 Å, 3 Y (2 at 3.09 and 1 at 3.19 Å) and 2 Zn at 3.16 Å [distorted cuboctahedron]", "Zn2": "1 Zn at 2.48 Å, 5 Al at 2.56 to 3.05 Å and 4 Y (2 at 3.04 and 2 at 3.20 Å)", "Al1": "3 Zn (2 at 2.56 and 1 at 2.66 Å), 5 Al (2 at 2.73, 1 at 2.75 and 2 at 3.06 Å) and 2 Y at 3.20 and 3.22 Å", "Al2": "4 Zn (1 at 2.57, 1 at 2.68 and 2 at 2.95 Å), 5 Al (1 at 2.70, 2 at 2.73 and 2 at 3.06 Å) and 3 Y (1 at 3.17 and 2 at 3.24 Å) [distorted cuboctahedron]", "Al3": "3 Al (1 at 2.70 and 2 at 2.73 Å), 5 Zn at 2.70 to 3.05 Å and 2 Y at 3.02 Å"}, "shortest_distances_of_other_pairs_Å": {"Y–Y": 3.77}, "lowest_mixture_of_other_formulas": [{"formula": "YZn2Al2", "space_group": "I4/mmm", "share_of_atoms": 0.833, "formation_energy_eV_per_atom": -0.467, "structure_is_by_analogy": true}, {"formula": "Al", "share_of_atoms": 0.167}], "energy_above_that_mixture_meV_per_atom": 110}, "structure": {"cell": {"a": 15.465, "b": 4.313, "c": 6.693, "beta": 106.52}, "sites": [["Y", "4i", 0.117, 0, 0.1861], ["Zn", "4i", 0.236, 0, 0.6611], ["Zn", "4i", 0.4763, 0, 0.162], ["Al", "4i", 0.0674, 0, 0.6856], ["Al", "4i", 0.3035, 0, 0.0761], ["Al", "4i", 0.3756, 0, 0.4933]], "relaxed_in": "r²SCAN", "before_relaxation": {"source": "a calculated one from the Alexandria database", "space_group": "C2/m", "cell": {"a": 15.599, "b": 4.333, "c": 6.756, "beta": 106.16}, "sites": [["Y", "4i", 0.1167, 0, 0.1836], ["Zn", "4i", 0.2363, 0, 0.6575], ["Zn", "4i", 0.4752, 0, 0.1602], ["Al", "4i", 0.0671, 0, 0.6841], ["Al", "4i", 0.3024, 0, 0.076], ["Al", "4i", 0.3785, 0, 0.4963]]}}, "notes_on_the_results": {"notes": ["DFT reaches this structure both by itself and after a learned potential has taken the relaxation's first steps. No distortion of lower symmetry was looked for, except any that an order of spins or orbitals brings, so the crystal may be unstable against one.", "No lower state came from starting with parallel or opposed spins."]}, "run_times": {"relaxation_and_ground_state": ["The learned potential PET-MAD, first guess at the structure, which DFT may not use (12 atoms): 12 s on 4 vCPUs (Intel Xeon).", "r²SCAN single point, 4 runs (12 atoms): from 9 s (160 k-points, light settings) to 13 s (196 k-points, light settings) on 4 vCPUs (AMD EPYC), summing to 47 s.", "r²SCAN single point, 9 runs: from 6 s (12 atoms, 160 k-points, spin-polarised, light settings) to 20 s (24 atoms, 80 k-points, spin-polarised, light settings) on 16 vCPUs (AMD EPYC), summing to 1.7 min.", "r²SCAN relaxation, 3 runs (12 atoms): from 6 s (80 k-points, 5 steps) to 22 s (450 k-points, 8 steps) on 16 vCPUs (AMD EPYC), summing to 46 s.", "r²SCAN single point with band energies (12 atoms, 225 k-points, bands at 296 k-points): 9 s on 16 vCPUs (AMD EPYC).", "Together these used 46 vCPU-minutes."]}}